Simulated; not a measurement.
{"formula": "SrAu3Al3", "space_group": "P2_1/m", "property": "relaxed structure and formation energy", "method": {"name": "r²SCAN", "program": "our DFT code", "known_error": "On alloys and other crystals with few anions or none in our tests, it missed measured formation enthalpies by 0.05 eV per atom and volumes by 1.5% on average. Its competing phases and elements may have used any of our builds. Put on one zero, their energies agreed within 0.13 meV per atom in nine of ten, but about one magnetic run in fifty ended in another state."}, "notes": ["A learned potential took the relaxation's first steps, and DFT finished it. No distortion of lower symmetry was looked for, except any that an order of spins or orbitals brings, so the crystal may be unstable against one.", "The values with spin–orbit coupling rest on a further run, with no atom moved. All the others leave it out. In our tests on six compounds, our DFT code and VASP differed by 0.01 eV per atom on average in the coupling's effect on the formation energy.", "The hull is built from a list of measured and predicted phases of these elements, in the same method. Most of those were relaxed by a learned potential and then loosely by DFT, which in a few left the potential's cell as it was.", "In our tests the cohesive energies of 22 transition metals missed by 0.4 eV per atom on average, and a compound carries its elements' errors in proportion.", "The states at the Fermi level are averaged over about 0.1 eV.", "A label such as Au1 counts that element's sites, in the structure's order.", "The formation energy is relative to fcc Sr (ferromagnetic in r²SCAN, unlike the real metal; the moments lower that metal by about 8 meV per Sr atom), fcc Au and fcc Al."], "structure": {"cell": {"a": 7.597, "b": 4.533, "c": 9.177, "beta": 111.99}, "sites": [["Sr", "2e", 0.0597, 0.25, 0.2173], ["Au", "2e", 0.3027, 0.25, 0.9745], ["Au", "2e", 0.5664, 0.25, 0.6063], ["Au", "2e", 0.8723, 0.25, 0.4723], ["Al", "2e", 0.2284, 0.25, 0.6764], ["Al", "2e", 0.5247, 0.25, 0.294], ["Al", "2e", 0.6157, 0.25, 0.8996]], "relaxed_in": "r²SCAN", "before_relaxation": {"source": "a calculated one from the Alexandria database", "space_group": "P2_1/m", "cell": {"a": 7.596, "b": 4.588, "c": 9.205, "beta": 111.39}, "sites": [["Sr", "2e", 0.0591, 0.25, 0.2172], ["Au", "2e", 0.2996, 0.25, 0.9724], ["Au", "2e", 0.5656, 0.25, 0.6074], ["Au", "2e", 0.8706, 0.25, 0.4753], ["Al", "2e", 0.2273, 0.25, 0.6744], ["Al", "2e", 0.5258, 0.25, 0.2887], ["Al", "2e", 0.6191, 0.25, 0.9026]]}}, "values": {"formation_energy_eV_per_atom": -0.558, "energy_above_hull_meV_per_atom": 95, "cohesive_energy_eV_per_atom": 3.82, "band_gap_eV": 0.0, "states_at_fermi_level_per_eV_per_atom": 0.36, "unenhanced_sommerfeld_coefficient_mJ_per_K2_per_mol_of_atoms": 0.85, "density_g_per_cm3": 8.61, "volume_Å3_per_atom": 20.93, "magnetic_order": "none", "formation_energy_with_spin_orbit_eV_per_atom": -0.584, "band_gap_with_spin_orbit_eV": 0.0, "states_at_fermi_level_with_spin_orbit_per_eV_per_atom": 0.36, "dimensions_of_bonding": 3, "is_polar": false, "nearest_neighbours_Å": {"Au–Al": 2.51, "Sr–Au": 3.16}, "neighbours": {"Sr": "8 Au at 3.16 to 3.52 Å and 6 Al at 3.33 to 3.79 Å", "Au1": "5 Al at 2.51 to 2.78 Å and 3 Sr (1 at 3.38 and 2 at 3.49 Å)", "Au2": "5 Al at 2.58 to 2.87 Å, 3 Au (2 at 2.91 and 1 at 3.01 Å) and 2 Sr at 3.52 Å", "Au3": "4 Al (1 at 2.53, 2 at 2.61 and 1 at 2.65 Å), 3 Au (2 at 2.90 and 1 at 3.01 Å) and 3 Sr (1 at 3.16 and 2 at 3.52 Å)", "Al1": "5 Au at 2.58 to 2.87 Å, 3 Al at 2.89 Å and 2 Sr at 3.53 Å", "Al2": "5 Au at 2.53 to 2.78 Å, 4 Al (2 at 2.83 and 2 at 2.89 Å) and 1 Sr at 3.33 Å", "Al3": "4 Au (2 at 2.51, 1 at 2.58 and 1 at 2.71 Å), 3 Al (2 at 2.83 and 1 at 2.89 Å) and 3 Sr (1 at 3.54 and 2 at 3.79 Å) [2 more Al at 3.75 Å]"}, "lowest_mixture_of_other_formulas": [{"formula": "SrAu3Al4", "space_group": "P4/mmm", "share_of_atoms": 0.571, "formation_energy_eV_per_atom": -0.62, "structure_is_from": "Alexandria"}, {"formula": "SrAu3Al2", "space_group": "Pnma", "share_of_atoms": 0.429, "formation_energy_eV_per_atom": -0.698, "structure_is_from": "the Materials Project"}], "energy_above_that_mixture_meV_per_atom": 95}, "notes_on_the_results": {"notes": ["Another structure of this formula, one built by analogy with a form of SrAu₃In₃, in space group Pmmn, lies 79 meV per atom below the crystal. That structure has a formation energy of −0.638 eV per atom and 19.7 Å³ per atom, and is listed with 14 atoms in its primitive cell. On its own mesh of k-points, that structure's gap is zero in r²SCAN.", "No lower state came from starting with parallel spins."]}, "run_times": {"relaxation_and_ground_state": ["The learned potential PET-MAD, first guess at the structure, which DFT may not use (14 atoms): 12 s on 4 vCPUs (AMD EPYC).", "Our DFT code, r²SCAN single point, 2 runs (14 atoms): 16 s (120 k-points, light settings) and 19 s (36 k-points, spin-polarised) on 4 vCPUs (Intel Xeon).", "Our DFT code, r²SCAN single point, 3 runs (14 atoms): from 9 s (120 k-points, spin-polarised, light settings) to 15 s (324 k-points) on 16 vCPUs (Intel Xeon), summing to 37 s.", "Our DFT code, r²SCAN relaxation (14 atoms, 140 k-points, 6 steps): 19 s on 16 vCPUs (Intel Xeon).", "Our DFT code, r²SCAN single point with band energies (14 atoms, 168 k-points, bands at 234 k-points): 30 s on 16 vCPUs (Intel Xeon).", "Our DFT code, r²SCAN single point with density of states (14 atoms, 72 k-points, 576-point k-mesh for the density of states): 13 s on 16 vCPUs (Intel Xeon).", "Our DFT code, r²SCAN+SOC single point with density of states (14 atoms, 72 k-points, 576-point k-mesh for the density of states): 53 s on 16 vCPUs (Intel Xeon).", "Together these used 44 vCPU-minutes."]}}